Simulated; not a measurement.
{"formula": "Ag4MnSb2S6", "space_group": "P2_1/c", "property": "Mössbauer parameters", "of": {"nucleus": "121Sb"}, "method": {"name": "r²SCAN", "program": "dft", "known_error": "In our tests its isomer shifts missed 16 measured ones by 0.5 mm/s on average, and its quadrupole couplings missed 83 measured ones of various elements, three of them Sb's, by 10% in the median."}, "notes": ["The parameters are for atoms at rest. Velocities are for the γ ray of 37.13 keV. The coupling is eQVzz, for the ground level's tabulated quadrupole moment Q of −543 mb (Stone, IAEA, INDC(NDS)-0833, 2021).", "The hyperfine field rests on the calculated magnetic order, leaves out its orbital and dipolar parts, and isn't given as a value. At Sb in Pd₂MnSb it was 15% too large (Phys. Rev. C 13, OSTI 7362589).", "The isomer shift is against InSb, from the density at the nucleus by a straight line that is fitted to the measured shifts of 16 sites. In our tests that line put InSb itself at +0.47 mm/s, and not at zero. How well it ranks similar crystals hasn't been tested.", "Spin–orbit coupling is left out, which can move the gradients at and beside Sb. In our tests it moved some heavy elements' by next to nothing, and Bi's in Bi₂Se₃ by over half.", "The gradients are those of the magnetic state, whose order, uneven filling of the orbitals or slight distortion can give a site a gradient or an asymmetry that the structure's symmetry forbids.", "The remaining notes are on the crystal's structure and ground state.", "r²SCAN can choose the wrong magnetic order, or give one to a crystal that really has none."], "caution": "The crystal's structure or ground state is in some doubt; see the notes after the results.", "structure": {"cell": {"a": 6.667, "b": 8.03, "c": 12.294, "beta": 120.91}, "sites": [["Ag", "4e", 0.2491, 0.2009, 0.3198], ["Ag", "4e", 0.2595, 0.5336, 0.022], ["Mn", "2a", 0, 0, 0], ["Sb", "4e", 0.3436, 0.6548, 0.3116], ["S", "4e", 0.101, 0.592, 0.7236], ["S", "4e", 0.2591, 0.2374, 0.6039], ["S", "4e", 0.3463, 0.6747, 0.514]], "relaxed_in": "r²SCAN", "starting_structure": "a measured one from the Crystallography Open Database"}, "values": {"sites": {"Sb": {"isomer_shift_mm_per_s": -4.2, "quadrupole_coupling_mm_per_s": 10.7, "Vzz_1e21_V_per_m2": -24.4, "asymmetry": 0.18, "Vzz_axis": "at 59° to its shortest bond (to S)", "contact_hyperfine_field_T": null}}}, "ground_state": {"method": "r²SCAN", "program": "dft", "energy_above_hull_meV_per_atom": 17, "magnetic_order": "antiferromagnetic"}, "notes_on_the_results": {"notes": ["At Sb the calculation gives a contact hyperfine field of size 3.5 T.", "By Löwdin's projections, Sb's valence shell holds 1.79 s and 2.51 p electrons, of which the p orbital along the axis of Vzz holds 1.02 electrons, and the two across it 0.75 each on average. These counts move charge from anions to cations, so they compare only between sites with like neighbours, and to about 0.03 electron. In our tests such counts followed large changes of a gradient, but not always those of about 10%. In a few test crystals an s electron was worth about −19 mm/s of shift, and a p electron +1.", "The remaining notes are on the crystal's structure and ground state.", "Without a U, the gap in r²SCAN of a compound with moments on an open d shell can be several times too narrow."]}, "run_times": {"this_property": ["r²SCAN single point with electric field gradients (26 atoms, 72 k-points, spin-polarised): 68 s on 16 vCPUs (AMD EPYC).", "r²SCAN single point (26 atoms, 72 k-points, spin-polarised): 98 s on 16 vCPUs (AMD EPYC).", "Together these used 44 vCPU-minutes."]}}